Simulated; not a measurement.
{"formula": "Ba2Zn3In2", "space_group": "C2/m", "property": "Bader charges", "method": {"name": "r²SCAN, with Bader's analysis of the density", "program": "our DFT code", "known_error": "In our tests on over 100 crystals, our DFT code's and VASP's mean charges of an element differed by 0.01 e in the median, and by about 0.3 e at most, in perchlorates, where our DFT code's match a calculation with all the electrons."}, "notes": ["Sites are numbered by element in the order of the structure's list, and are given only where an element's atoms differ by 0.05 e or more.", "A Bader charge is not an oxidation state: in a salt it's usually smaller, and in an alloy it also counts how the atoms share the space.", "Our own script averages the atoms' charges, and gives any maximum of the density on a bond between two like atoms of a non-metal or metalloid to those atoms.", "Electrons between the atoms, as in an electride, count as an atom's unless the density has a maximum there."], "values": {"mean_charges_e": {"Ba": 1.22, "Zn": -0.4, "In": -0.62}, "charges_of_unlike_sites_e": {"Zn1": -0.33, "Zn2": -0.44}, "mean_basin_volumes_Å3": {"Ba": 31.7, "Zn": 24.4, "In": 35.7}}, "structure": {"cell": {"a": 12.969, "b": 4.606, "c": 7.218, "beta": 105.34}, "sites": [["Ba", "4i", 0.3251, 0, 0.2764], ["Zn", "2a", 0, 0, 0], ["Zn", "4i", 0.0383, 0, 0.36], ["In", "4i", 0.4002, 0, 0.8133]], "relaxed_in": "r²SCAN", "starting_structure": "a calculated one from the Alexandria database"}, "ground_state": {"method": "r²SCAN", "program": "our DFT code", "energy_above_hull_meV_per_atom": 92, "magnetic_order": "none"}, "run_times": {"this_property": ["Our DFT code, r²SCAN single point with Bader charges (7 atoms, 512 k-points): 14 s on 16 vCPUs (AMD EPYC)."]}}